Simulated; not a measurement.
{"formula": "Pd4Au3Bi", "space_group": "I4/mmm", "property": "Mössbauer parameters", "of": {"nucleus": "197Au"}, "method": {"name": "r²SCAN", "program": "dft", "known_error": "Those of linear gold(I) were 11 to 38% too small, and those of square-planar gold(III) up to 1.9 mm/s off, most of all where the measured one is near zero."}, "notes": ["Spin–orbit coupling is left out, which can move the gradients at and beside Au and Bi. In our tests it moved some heavy elements' by next to nothing, and Bi's in Bi₂Se₃ by over half."], "caution": "Some of these results are doubtful; see the notes after them.", "values": {"sites": {"Au1": {"isomer_shift_mm_per_s": null, "quadrupole_splitting_mm_per_s": -0.97, "Vzz_1e21_V_per_m2": -9.12, "asymmetry": 0, "Vzz_axis": "along c (towards a neighbouring Au)"}, "Au2": {"isomer_shift_mm_per_s": null, "quadrupole_splitting_mm_per_s": 0.22, "Vzz_1e21_V_per_m2": 2.03, "asymmetry": 0, "Vzz_axis": "along c (along its bonds to Au and Bi)"}}}, "structure": {"cell": {"a": 4.806, "c": 11.886}, "sites": [["Pd", "8g", 0, 0.5, 0.1257], ["Au", "2a", 0, 0, 0], ["Au", "4e", 0, 0, 0.243], ["Bi", "2b", 0, 0, 0.5]], "relaxed_in": "r²SCAN", "starting_structure": "a calculated one from the Alexandria database"}, "ground_state": {"method": "r²SCAN", "program": "dft", "energy_above_hull_meV_per_atom": 15, "magnetic_order": "none"}, "notes_on_the_results": {"notes": ["The parameters are for atoms at rest. Velocities are for the γ ray of 77.3 keV. The splitting has the sign of eQVzz, for the ground level's tabulated quadrupole moment Q of +547 mb (Stone, IAEA, INDC(NDS)-0833, 2021). A site's number counts its element's sites in the structure's order.", "At Au1 the isomer shift comes out as +0.33 mm/s.", "At Au2 the isomer shift comes out as +0.67 mm/s.", "At Au2, a coarser mesh of k-points changes the quadrupole splitting by 0.02 mm/s.", "By Löwdin's projections in the DFT code, Au1's d orbitals hold 9.75 electrons, and dxy + dx²−y² − (dxz + dyz)/2 − dz² is 0.00, with z along the axis of Vzz; Au2's d orbitals hold 9.75 electrons, and dxy + dx²−y² − (dxz + dyz)/2 − dz² is +0.03, with z along the axis of Vzz. These counts move charge from anions to cations, so they compare only between sites with like neighbours, and to about 0.03 electron. A positive imbalance makes Vzz more positive, but uneven p orbitals, which aren't counted, often outweigh it.", "The isomer shift is against a source in Pt, from the density at the nucleus by a straight line that is fitted to the measured shifts of 12 sites. It misses those by nearly a fifth of their range, so the shift isn't given as a value.", "The remaining notes are on the crystal's structure and ground state.", "The crystal's relaxation moved far from the starting structure."]}, "run_times": {"this_property": ["r²SCAN single point with electric field gradients (8 atoms, 3,087 k-points): 43 s on 4 vCPUs (Intel Xeon).", "r²SCAN single point with electric field gradients on a coarser k-mesh as a check (8 atoms, 1,600 k-points): 86 s on 4 vCPUs (Intel Xeon).", "r²SCAN single point (8 atoms, 600 k-points): 21 s on 4 vCPUs (AMD EPYC).", "Together these used 10 vCPU-minutes."]}}